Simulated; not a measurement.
{"formula": "BaPbZn2F8", "space_group": "I-4", "property": "orbital make-up of the electronic states", "method": {"name": "r²SCAN, with Löwdin's projections of the states", "program": "our DFT code", "known_error": "In our tests on 61 crystals, our DFT code and VASP agreed within 0.05 eV on a centre and 1 point on a share nine times in ten, but another choice of orbitals often changes a share by 10 to 60% of itself, and typically moves a centre by 0.1 eV, or by 0.3 for an early metal's d and 0.7 for a metal's p."}, "notes": ["Our DFT code projects the states on free atoms' orbitals, made orthogonal by Löwdin's method, and our own script averages over energy, so counts and shares are approximate.", "A shell's centre is the mean energy of the middle 80% of its filled states, over all its element's atoms, and its marks are the means around their 10% and 90% points. Its count includes its share of the bonds, so a formally empty shell has one too.", "What a shell has below the lowest energy that is counted, as in the 2s bands of N, O and F, is left out, so its count can be short.", "In our tests against measurement (in arXiv:1505.05245 and arXiv:2007.11150), r²SCAN put the d states of Zn and Cd 1.6 to 3.2 eV too high.", "Energies are from the valence-band top, and states are counted down to −12 eV, or −17 for Ba 5p, Pb 6s and Zn 3d. A shell may have gaps between its marks, so its centre is a mean and needn't be a level. Weight in a distant band can pull a mark far out, and the centre too.", "The shares of the highest filled and the lowest empty state are means over any states that are degenerate with them. Those within 0.3 eV can differ, since a flatter band nearby can outweigh that state.", "The empty d shell of Ba is projected on for the shares, and not for the counts.", "The d shell of Ba is wide enough to take in part of the neighbours' states, so its weight in the filled states can be too high.", "These states are calculated without spin–orbit coupling, which would split Ba 5p and Pb 6p.", "The remaining notes are on the crystal's structure and ground state.", "Without spin–orbit coupling, the gap in r²SCAN of a halide of Tl or Pb is typically about 10% too narrow.", "With spin–orbit coupling a gap in r²SCAN is usually too narrow, so it needn't be nearer the real one than the gap without."], "caution": "Some of these results are doubtful; see the notes after them.", "values": {"filled_shells": {"Ba 5p": {"electrons_per_atom": 5.9, "centre_eV": -9.28, "lower_mark_eV": -9.3, "upper_mark_eV": -7.5}, "Pb 6s": {"electrons_per_atom": 1.9, "centre_eV": -4.04, "lower_mark_eV": -6.2, "upper_mark_eV": -0.1}, "Pb 6p": {"electrons_per_atom": 0.6, "centre_eV": -3.23, "lower_mark_eV": -4.6, "upper_mark_eV": -1.8}, "Zn 3d": {"electrons_per_atom": 9.9, "centre_eV": -3.27, "lower_mark_eV": -4.5, "upper_mark_eV": -1.2}, "F 2p": {"electrons_per_atom": 5.8, "centre_eV": -2.47, "lower_mark_eV": -4.4, "upper_mark_eV": -1.1}}, "shares_within_0.3_eV_of_the_valence_band_top_percent": {"F 2p": 60, "Pb 6s": 29, "Zn 3d": 8, "the rest": 2}, "shares_within_0.3_eV_of_the_conduction_band_bottom_percent": {"Pb 6p": 38, "F 2p": 10, "Ba 5d": 4, "Pb 6s": 1, "the rest": 48}, "shares_of_the_highest_filled_state_percent": {"F 2p": 60, "Pb 6s": 27, "Zn 3d": 10, "the rest": 2}, "shares_of_the_lowest_empty_state_percent": {"Pb 6p": 35, "F 2p": 7, "Ba 5d": 4, "the rest": 54}}, "structure": {"cell": {"a": 5.583, "c": 12.128}, "sites": [["Ba", "2a", 0, 0, 0], ["Pb", "2c", 0, 0.5, 0.25], ["Zn", "2b", 0, 0, 0.5], ["Zn", "2d", 0, 0.5, 0.75], ["F", "8g", 0.1461, 0.2496, 0.4147], ["F", "8g", 0.1639, 0.7463, 0.83]], "relaxed_in": "r²SCAN", "starting_structure": "a calculated one from the Alexandria database"}, "ground_state": {"method": "r²SCAN", "program": "our DFT code", "energy_above_hull_meV_per_atom": 46, "magnetic_order": "none"}, "notes_on_the_results": {"notes": ["The highest energy at which Ba 5p holds most of the states is −9.25 eV, and the next band begins 3.00 eV above that.", "The rest of the states lies in shells that aren't named, such as most elements' outer s, or in no orbital, as between the atoms. At the conduction-band bottom it is so large that the named shells are a poor description. Most metals' empty p shells aren't projected on, so their neighbours' counts and shares take in part of that weight."]}, "run_times": {"this_property": ["Our DFT code, r²SCAN single point with density of states, 2 runs (12 atoms, 5×5×5 k-mesh, 11×11×11 k-mesh for the density of states): 38 to 44 s each on 16 vCPUs (Intel Xeon).", "Of these, the runs added for the analysis of the shells (methods run: r²SCAN) used 10 vCPU-minutes.", "Of these, the runs added for the analysis of the band edges (methods run: r²SCAN) used 12 vCPU-minutes.", "A calculation may also rest on runs that weren't added for it."]}}